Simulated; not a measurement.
{"formula": "CaAsSe3", "space_group": "P2_1/c", "property": "band gap", "method": {"name": "HSE06, without phonons or spin–orbit coupling, but for the values that name the coupling", "program": "dft", "known_error": "In our tests on 150 semiconductors to which it gave 1 to 4 eV, HSE06 missed the measured gap by 0.3 eV on average, and was up to about 1 eV too narrow in ionic ones."}, "notes": ["HSE06's band edges were sought on its k-mesh, at points where the ground state's bands lie at or near their edges, and where its own levels pointed to a narrower gap. So a place that symmetry doesn't fix is usually taken from those bands, and is only rough.", "Coordinates of k are in the reciprocal axes of the conventional cell."], "structure": {"cell": {"a": 6.979, "b": 7.603, "c": 11.728, "beta": 123.74}, "sites": [["Ca", "4e", 0.2126, 0.1159, 0.2535], ["As", "4e", 0.1427, 0.6128, 0.0697], ["Se", "4e", 0.0978, 0.1782, 0.932], ["Se", "4e", 0.2845, 0.7116, 0.9442], ["Se", "4e", 0.41, 0.0214, 0.7753]], "relaxed_in": "r²SCAN+rVV10", "starting_structure": "a calculated one from the Alexandria database"}, "values": {"band_gap_eV": 2.29, "gap_type": "indirect", "valence_top_at": "near k = (0.27, 0, −0.2)", "conduction_bottom_at": "zone-boundary point k = (0.5, 0, 0)", "least_direct_gap_eV": 2.47, "least_direct_gap_at": "near k = (0.15, 0.05, −0.13)", "band_gap_with_spin_orbit_eV": 2.27}, "ground_state": {"method": "r²SCAN+rVV10", "program": "dft", "energy_above_hull_meV_per_atom": 69, "band_gap_eV": 1.74, "magnetic_order": "none"}, "notes_on_the_results": {"notes": ["The gap with spin–orbit coupling is HSE06's, less the 0.02 eV that the coupling takes from the gap in r²SCAN on this structure."]}, "run_times": {"this_property": ["HSE06 single point with band energies (20 atoms, 24 k-points, bands at 8 k-points): 81 s on 32 vCPUs (Intel Xeon).", "r²SCAN single point (20 atoms, 24 k-points): 25 s on 4 vCPUs (Intel Xeon).", "r²SCAN single point (20 atoms, 72 k-points): 24 s on 16 vCPUs (Intel Xeon).", "r²SCAN single point with band energies, 4 runs (20 atoms, 24 k-points): from 18 s (bands at 17 k-points) to 40 s (bands at 67 k-points) on 16 vCPUs (Intel Xeon), summing to 2.1 min.", "r²SCAN+SOC single point with band energies (20 atoms, 24 k-points, with a search for the band edges over many further k-points): 42 s on 16 vCPUs (Intel Xeon).", "Together these used 96 vCPU-minutes.", "Of these, the runs added for a study of the band edges with spin–orbit coupling (methods run: r²SCAN, r²SCAN+SOC) used 53 vCPU-minutes.", "A calculation may also rest on runs that weren't added for it."]}}